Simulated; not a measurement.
{"formula": "K3BiPu2Te6", "space_group": "C2/m", "property": "altermagnetism and spin splitting", "method": {"name": "r²SCAN+rVV10", "program": "dft", "known_error": "Its classing of a given order agreed with a second analysis for all 137 antiferromagnets in our tests, so it is as sure as the calculated order and structure."}, "notes": ["These values belong to the calculated collinear order, which may well not be the real one, and another order would have others.", "The values leave out spin–orbit coupling.", "The remaining notes are on the crystal's structure and ground state.", "A partly filled 5f shell has several states in r²SCAN, and a calculation can end in one that is up to 0.1 eV per atom above the lowest, with another gap and another ranking of the magnetic orders.", "The moments on plutonium are the spins alone, without the orbital moment, which opposes the spin and is usually as large or larger. The real moments on plutonium, and their order, may be quite different, or they may vanish. With five 5f electrons plutonium's real moment is about 1 μB at most, and with six it is zero, so a larger spin here doesn't mean a larger real moment.", "With moments on an open 5f shell, the gap in r²SCAN+rVV10 was typically one to two thirds of HSE06's in our tests, both without spin–orbit coupling, which may narrow them.", "r²SCAN+rVV10 can choose the wrong magnetic order, or give one to a crystal that really has none."], "caution": "The crystal's structure or ground state is in some doubt; see the notes after the results.", "structure": {"cell": {"a": 7.878, "b": 13.861, "c": 8.482, "beta": 108.48}, "sites": [["K", "2a", 0, 0, 0], ["K", "4g", 0, 0.3338, 0], ["Bi", "2d", 0, 0.5, 0.5], ["Pu", "4h", 0, 0.1667, 0.5], ["Te", "4i", 0.2372, 0, 0.7143], ["Te", "8j", 0.2379, 0.3342, 0.7142]], "relaxed_in": "r²SCAN+rVV10", "starting_structure": "a calculated one from the Alexandria database"}, "values": {"is_altermagnet": false, "largest_spin_moment_within_a_sphere_μB": 4.97}, "ground_state": {"method": "r²SCAN+rVV10", "program": "dft", "energy_above_hull_meV_per_atom": 3, "magnetic_order": "antiferromagnetic"}, "notes_on_the_results": {"notes": ["In the calculated order, spins are parallel out to 4.57 Å, and opposed in all of the Pu–Pu pairs at 4.62 Å. The real crystal's pattern can be another.", "It isn't an altermagnet, since a translation takes one spin's atoms to the other's, which makes the two spins' bands the same at every k-point. None of the orders that were searched is one.", "The remaining notes are on the crystal's structure and ground state.", "The ground state's band edges weren't searched for again with spin–orbit coupling, so its gap with that may be too wide."]}}